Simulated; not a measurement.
{"fragment": "cyclo[CCCH2CH2CHCHCH2CH2]", "formula": "C8H10", "face": "Ir(100)", "about": "Part of a network of reactions for the thermal atomic layer deposition of Ir on itself. The slab was cut from the crystal at rev-vdW-DF2's lattice (a = 3.859 Å), and is 7.7 Å thick, with its lowest 60% of atoms held. In rev-vdW-DF2 its surface energy is 22% above that of the lowest face that was tried, (111). In rev-vdW-DF2's tests of this slab with Cl, CO and an adatom, a finer k-mesh than the energies' moved an energy of adsorption by up to 0.009 eV (0.5%), a wider cell (where the site was the same) by 0.02 eV (0.9%), and more held layers by 0.06 eV (3.3%), where the percentages are of those energies' mean size. This face is as it was cut. A real clean Ir(100) takes on a denser, nearly hexagonal top layer, which many adsorbates undo, and which wasn't calculated.", "method": "Plane-wave PAW DFT. rev-vdW-DF2 made the structures and vibrations, from starts that learned potentials proposed, and r²SCAN+rVV10, optB88-vdW and RPBE are single points on those structures. optB88-vdW is close kin to rev-vdW-DF2, so their agreement shows little, and RPBE has no dispersion, so it binds large fragments too weakly. A star marks what is adsorbed. Each fragment is alone in its cell on a clean face, where a film that grows is crowded and rough. Energies are electronic, with no zero-point energy unless they say so. The slab is Ir80, with its lowest 48 atoms held, in a cell of 1.19 nm² by 25 Å, with a dipole correction. Its k-mesh is 2×2 shifted for structures and 3×3 shifted for energies, which are extrapolated from a Gaussian smearing of 0.2 eV. Each energy had a search for lower electronic states. rev-vdW-DF2's also tested for a magnet, and the other methods have spin only where it found one. Free molecules and solids were relaxed in rev-vdW-DF2 too, in cells and meshes of their own, and each method has one cutoff for them and the slab. Atoms count as bonded within 1.22 times the sum of their covalent radii plus 0.1 Å, and hollows of different stacking aren't told apart. Wavenumbers are with the slab held still, so by the reduced mass the stretch of a bond to one of its atoms is too low, by up to about half where that atom is much the lighter.", "search": "The learned potential PET-MAD relaxed 112 starts, which were made by docking it at random sites. It then tried 96 changes to the lowest. Another learned potential relaxed 144 more starts. DFT relaxed 5 of the proposed structures.", "known_errors": ["Against 9 binding energies of H, O and small molecules on Ru, Rh and Ir, derived from measurements, the mean absolute error was 0.33 eV (29% of the mean size) in rev-vdW-DF2, 0.49 (43%) in r²SCAN+rVV10, 0.33 (29%) in optB88-vdW and 0.29 (25%) in RPBE. In rev-vdW-DF2, all of them were too strong. RPBE's error is mostly that of NH₃ and two alkanes, which it binds too weakly or not at all. In rev-vdW-DF2, 7 differences between them of over 0.2 eV (0.61 on average) were 25% off, and 100% had the right sign. So rev-vdW-DF2 missed our pass mark (0.2 eV and 25%, with differences under 50% off and 85% right in sign). Trends between faces are barely tested. No measured case had a halogen, a precursor or a large ligand, or was on Mo or a compound.", "A random 75 early fragments were searched again, about three times as hard and from another seed. In rev-vdW-DF2 that found a state over 0.1 eV lower (3% of a mean formation energy) in 6 of them, by at most 0.8 eV. The larger ones among them had had about 50 to 65 starts on PET-MAD, where later ones have 112."], "first_starts_that_became_something_else_on_PET-MAD": {"cyclo[CCCH2CH2CCHCH2CH2]* + H*": 5}, "formation_energy_eV": {"reaction": "8 CH4(g) → cyclo[CCCH2CH2CHCHCH2CH2]* + 11 H2(g)", "rev-vdW-DF2": 5.59, "r²SCAN+rVV10": 6.18, "optB88-vdW": 5.79, "RPBE": 8.77, "range": "3.18 eV, 48% of their mean size (0.59 eV without RPBE)", "signs": "agree"}, "in_rev-vdW-DF2": {"bonded": "C to 2 Ir (×2); C to 1 Ir (×2)", "bonds_to_the_slab_Å": {"C1–Ir(s)": [2.07, 2.16], "C2–Ir(s)": [2.07, 2.16], "C9–Ir(s)": [2.16], "C11–Ir(s)": [2.17]}, "own_bonds_Å": {"C1–C2": 1.47, "C2–C3": 1.51, "C3–C6": 1.57, "C6–C9": 1.53, "C9–H10": 1.16, "C9–C11": 1.53, "C11–H12": 1.16, "C11–C13": 1.53, "C1–C16": 1.51, "C13–C16": 1.57}, "bader_charge_e": -0.45, "bader_charges_e": {"C1": -0.22, "C2": -0.22, "C3": 0.04, "C6": 0.04, "C9": -0.13, "C11": -0.13, "C13": 0.04, "C16": 0.04}, "work_function_eV": {"clean": 5.81, "with_it": 4.71}, "d_band_centre_of_the_bonded_atoms_when_clean_eV": -2.02, "largest_move_of_a_slab_atom_Å": 0.13, "wavenumbers_cm-1": "119 127 151 179 279 282 299 344 358 365 459 492 558 605 624 720 742 787 801 833 857 924 962 971 1016 1020 1052 1064 1108 1126 1137 1158 1174 1199 1205 1231 1241 1256 1291 1296 1402 1417 1427 1445 2288 2313 2917 2927 2938 2946 2982 2983 3000 3002", "poses_and_their_eV_above_it_on_the_structures_mesh": [["C to 2 Ir (×2); C to 1 Ir (×2)", 0.0], ["C to 2 Ir (×2); C to 1 Ir (×2)", 0.12], ["C to 1 Ir (×4)", 0.69]], "structure_Å": "C1 0.00 0.00 1.57; C2 -1.47 0.00 1.57; C3 -2.23 -0.31 2.84; H4 -1.77 0.20 3.71; H5 -3.26 0.06 2.75; C6 -2.25 -1.86 3.03; H7 -1.83 -2.15 4.01; H8 -3.29 -2.21 3.01; C9 -1.50 -2.57 1.89; H10 -1.85 -3.67 1.92; C11 0.03 -2.57 1.90; H12 0.38 -3.67 1.93; C13 0.77 -1.86 3.04; H14 0.34 -2.14 4.01; H15 1.81 -2.22 3.03; C16 0.77 -0.31 2.84; H17 0.32 0.21 3.71; H18 1.80 0.05 2.74; Ir(s) 0.62 -1.48 0.12; Ir(s) 0.64 1.26 0.06; Ir(s) -2.09 -1.48 0.12; Ir(s) -2.10 1.26 0.06"}, "run_times": ["a search for a fragment's poses with the learned potential PET-MAD (98 atoms): 687 s on 16 vCPUs (AMD EPYC).", "relaxations with a learned potential, and not DFT (98 atoms): 26 s on one shared H100.", "rev-vdW-DF2 relaxation of a slab, 6 runs (80 to 98 atoms): 58 to 452 s each on 16 vCPUs (AMD EPYC, Intel Xeon).", "rev-vdW-DF2 single point on a slab, with a search for lower electronic states, 3 runs (80 to 98 atoms): 29 to 641 s each on 16 vCPUs (AMD EPYC).", "r²SCAN+rVV10 single point on a slab, with a search for lower electronic states, 2 runs (80 to 98 atoms): 193 to 281 s each on 16 vCPUs (AMD EPYC).", "optB88-vdW single point on a slab, with a search for lower electronic states, 2 runs (80 to 98 atoms): 49 to 147 s each on 16 vCPUs (AMD EPYC, Intel Xeon).", "RPBE single point on a slab, with a search for lower electronic states, 2 runs (80 to 98 atoms): 56 to 115 s each on 16 vCPUs (AMD EPYC, Intel Xeon).", "rev-vdW-DF2 force constants of an adsorbate by finite differences in the DFT code, 3 runs (98 atoms): 867 to 1,284 s each on 16 vCPUs (AMD EPYC, Intel Xeon)."]}